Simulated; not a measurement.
{"subject": "Diffusion of one Nb adatom on bare GaN(10-10)", "series": ["Adatoms on bare GaN(10-10), in which the adatom changes", "Nb adatoms on bare faces of compounds and semiconductors, in which the substrate changes"], "substrate": "The cell has Ga₄₈N₄₈ and one adatom, in 10.85 × 10.35 Å at 118°, and is 24.6 Å high. The slab was cut from the bulk crystal, with 4 bilayers and a bare, relaxed back. The lowest 2 are held. Its lattice constants are r²SCAN+rVV10's. The clean slab was relaxed in each semilocal method, also from one random shake, which found nothing lower by over 0.02 eV.", "method": {"r²SCAN+rVV10": "Plane-wave PAW in the DFT code, with a cutoff of 510 eV (the middle of a smooth one), 2 × 2 k-points centred on Γ, Gaussian smearing of 0.01 eV extrapolated to zero, and a dipole correction. Spin is collinear, with a free moment. Each site and saddle is converged to 0.03 eV/Å on DFT's own forces, and each saddle's DFT curvature along its path is negative or nearly zero, unless a doubt says otherwise. Forces had an SCF tolerance of 1e-6 eV an atom, which is looser than the default. Each energy had the default, and the program's search for lower electronic states.", "rev-vdW-DF2": "Converged in the same way in the same cell, with a cutoff of 510 eV. Its points began at r²SCAN+rVV10's, and it had no search of its own for other sites or paths.", "PBEsol": "Converged in the same way in the same cell, with a cutoff of 510 eV. Its points began at r²SCAN+rVV10's, and it had no search of its own for other sites or paths.", "HSE06+D3(BJ)": "Single points on r²SCAN+rVV10's structures, at 510 eV, with the search for lower electronic states. D3 has its published weights, under which its coefficients can jump along a path, so the barriers are HSE06's without it. Only each route's highest saddle was repeated.", "search": "The learned potential PET-MAD-S v1.6.0 and then PET-OMat-S v1.0.0, corrected to this case's 69 r²SCAN+rVV10 points, proposed the structures. From 18 unlike places it found 4 sites and traced 7 paths between sites. Exchange with the surface's atoms isn't covered. Every energy here is DFT's, but which sites a saddle joins, and the stability of each point in other directions, rest on that corrected potential. Routes that stop at a minimum beneath the surface weren't sought.", "left_out": "The energies have no zero-point or thermal part, and no spin–orbit coupling. The cell is neutral, and the surface has no defects but those named."}, "known_errors": ["Against 87 measured barriers on flat faces, mostly of metals, r²SCAN+rVV10's median error is 26% (0.08 eV), more often too high than too low, which misses our mark of 20%. Between cases that share an adatom or a substrate and differ by over 0.1 eV, it has the right order in 169 of 186 pairs, with a mean error of 47% of the mean difference. The measurements have errors too, and those of different laboratories sometimes differ severalfold. Only 9 of them aren't on metals (Ge(001), Si(001), TiO2(110), graphene), and there the median error is 31% (0.09 eV), or 26% in PBEsol.", "Against 26 measured adsorption energies of metal atoms, nearly all on metals, r²SCAN+rVV10's median error is 26% (0.53 eV; always guessing the measured median gives 15%), and it binds too strongly in 21. That misses our mark of 10%.", "A harder search from other starts, begun on another potential, was made for 19 random cases of this sort (4 slower ones, on the less symmetric faces above all, had not ended, and may do worse). It changed 1 of 18 barriers by over 0.03 eV (+0.12 eV), and 3 more had a value in only one of the searches. Rearranged structures are only met by chance, and it met one over 0.1 eV below the usual search's lowest in 4 of those cases. In one its lowest site was 0.1 eV (3%) lower.", "Thicker or wider slabs of this sort weren't tried with an adatom."], "meanings": "An adsorption energy is from the clean slab and the free atom, and is negative where the atom binds. A barrier for hopping is the highest saddle on the lowest route that was found from the adatom's lowest site to a copy of it, less that site's energy. A structure counts as rearranged, and not as a site, if an atom of the slab has left its place, or if the adatom lies over 2 Å below where it would touch the slab from above (by covalent radii).", "doubts": ["Some of these results are doubtful; see the notes after them."], "energies_eV": {"barrier for hopping, in the easiest direction": {"r²SCAN+rVV10": 1.265, "rev-vdW-DF2": 1.574, "PBEsol": 1.603, "HSE06": 1.092}, "barrier for hopping, in any other direction": {"r²SCAN+rVV10": 3.155, "rev-vdW-DF2": 3.899, "PBEsol": 3.907, "HSE06": 3.044}, "adsorption energy": {"r²SCAN+rVV10": -4.758, "rev-vdW-DF2": -5.467, "PBEsol": -5.445, "HSE06+D3(BJ)": -4.667}, "adsorption energy in the rearranged structure": {"r²SCAN+rVV10": -6.096}}, "agreement_between_methods": ["The barrier for hopping spans 0.511 eV among these 4 methods, or 37% of their mean size.", "The adsorption energy spans 0.800 eV among these 4 methods, or 16% of their mean size.", "They agree on the sign of each energy that more than one of them gives."], "rates_per_second": {"about": "At 25, 100, 250 and 400 °C, for crossing one copy of that saddle from the site that its barrier counts from, by transition-state theory with no tunnelling or recrossing. Every method takes r²SCAN+rVV10's prefactors, which treat the adatom alone, on a held slab, as a quantum harmonic oscillator. The prefactors haven't been checked against measurements, and an error of 0.1 eV in a barrier changes a rate 49-fold at 25 °C and 5.6-fold at 400 °C.", "hopping, in the easiest direction": {"prefactor": "1.2e13, 1.2e13, 1.1e13, 1.1e13 (from vibrations of 5.9, 7.4 and 8.3 THz at the site, and 4.3 and 7.5 THz across the saddle)", "r²SCAN+rVV10": "5.0e-9, 9.6e-5, 7.4e0, 3.8e3", "rev-vdW-DF2": "3.0e-14, 6.5e-9, 7.8e-3, 1.8e1", "PBEsol": "9.7e-15, 2.6e-9, 4.1e-3, 1.1e1", "HSE06": "4.2e-6, 2.1e-2, 3.4e2, 7.5e4", "fastest_over_slowest": "4.3e8, 8.0e6, 8.4e4, 6.7e3"}, "hopping, in any other direction": {"prefactor": "5.9e13, 5.6e13, 5.3e13, 5.2e13 (from vibrations of 5.9, 7.4 and 8.3 THz at the site, and 2.1 and 3.5 THz across the saddle)", "r²SCAN+rVV10": "2.8e-40, 1.4e-29, 2.2e-17, 1.3e-10", "rev-vdW-DF2": "7.3e-53, 1.2e-39, 1.5e-24, 3.4e-16", "PBEsol": "5.4e-53, 9.6e-40, 1.2e-24, 2.9e-16", "HSE06": "2.1e-38, 4.3e-28, 2.5e-16, 8.5e-10", "fastest_over_slowest": "3.9e14, 4.5e11, 2.1e8, 2.9e6"}}, "routes_in_r²SCAN+rVV10": {"barrier for hopping, in the easiest direction": "The route runs along [1-210]. On the corrected potential the route has 2 moves, of 1.7 and 1.7 Å, and advances by (-2.8, -1.5) Å.", "barrier for hopping, in any other direction": "The route runs across [1-210]. On the corrected potential the route has 2 moves, of 3.5 and 1.8 Å, and advances by (2.5, -4.5) Å."}, "sites_and_saddles_in_r²SCAN+rVV10": {"lowest site": {"nearest_neighbours_A": "2 N at 1.94, 1 Ga at 2.61, 2 Ga at 2.62", "height_over_the_clean_slab's_outermost_atom_A": 1.26, "most_displaced_atom_of_the_slab": "Ga, by 0.72 Å", "adatom's_Bader_charge_e": 1.48, "adatom's_Hirshfeld_moment_muB": 0.92, "cell's_moment_muB": 1.0, "highest_filled_and_lowest_empty_level_at_the_sampled_k_points_from_the_vacuum_eV": {"r²SCAN+rVV10": [-4.49, -3.51], "HSE06+D3(BJ)": [-4.59, -3.07]}, "atoms_around_the_adatom_A": "Nb 0.00 0.00 0.00; N 0.97 1.23 -1.13; N -1.56 -0.15 -1.13; Ga -0.57 1.04 -2.33; Ga 2.25 -0.91 -0.99; Ga -0.46 -2.38 -0.99; N 1.07 -1.97 -2.21; N -1.47 2.70 -2.23; Ga 2.28 2.37 -2.04; Ga -3.23 -0.62 -2.04; N -0.19 0.35 -4.04"}, "saddle of the hop in the easiest direction": {"energy_over_the_lowest_site_eV": 1.265, "nearest_neighbours_A": "1 N at 1.92, 1 Ga at 2.53", "height_over_the_clean_slab's_outermost_atom_A": 1.85, "most_displaced_atom_of_the_slab": "Ga, by 0.63 Å", "adatom's_Bader_charge_e": 0.77, "adatom's_Hirshfeld_moment_muB": 2.69, "cell's_moment_muB": 3.0, "highest_filled_and_lowest_empty_level_at_the_sampled_k_points_from_the_vacuum_eV": {"r²SCAN+rVV10": [-3.71, -3.36], "HSE06+D3(BJ)": [-3.94, -2.9]}, "adatom's_rough_share_of_the_motion_along_the_path": 0.87, "atoms_around_the_adatom_A": "Nb 0.00 0.00 0.00; N 0.19 0.77 -1.75; Ga 1.38 -1.33 -1.66; Ga -1.42 0.42 -2.75; N -2.47 -0.86 -1.84; Ga -1.56 -2.45 -2.02; Ga 1.42 1.95 -2.65; N 0.18 -2.42 -2.77; N 2.94 -0.92 -2.74; N 3.09 2.14 -1.83; N -2.32 2.14 -2.76"}, "saddle of the hop in another direction": {"energy_over_the_lowest_site_eV": 3.155, "nearest_neighbours_A": "2 Ga at 2.79", "height_over_the_clean_slab's_outermost_atom_A": 2.1, "most_displaced_atom_of_the_slab": "Ga, by 0.11 Å", "adatom's_Bader_charge_e": 0.49, "adatom's_Hirshfeld_moment_muB": 3.97, "cell's_moment_muB": 5.0, "highest_filled_and_lowest_empty_level_at_the_sampled_k_points_from_the_vacuum_eV": {"r²SCAN+rVV10": [-4.4, -3.51], "HSE06+D3(BJ)": [-4.62, -2.94]}, "adatom's_rough_share_of_the_motion_along_the_path": 0.96, "atoms_around_the_adatom_A": "Nb 0.00 0.00 0.00; Ga -1.60 -0.38 -2.25; Ga 1.20 1.13 -2.25; N 0.17 -0.30 -3.04; N -2.46 1.24 -2.09; N 0.31 2.74 -2.09; Ga 1.09 -2.00 -2.93; N 0.00 -3.29 -2.08; N 2.77 -1.79 -2.08; Ga -1.37 2.53 -2.91"}, "other site 1": {"energy_over_the_lowest_site_eV": 1.232, "nearest_neighbours_A": "1 N at 1.93, 1 Ga at 2.55", "height_over_the_clean_slab's_outermost_atom_A": 1.95, "most_displaced_atom_of_the_slab": "Ga, by 0.60 Å", "adatom's_Bader_charge_e": 0.73, "adatom's_Hirshfeld_moment_muB": 2.83, "cell's_moment_muB": 3.0, "highest_filled_and_lowest_empty_level_at_the_sampled_k_points_from_the_vacuum_eV": {"r²SCAN+rVV10": [-3.61, -3.3]}, "atoms_around_the_adatom_A": "Nb 0.00 0.00 0.00; N -0.24 0.44 -1.86; Ga 0.89 -1.64 -1.75; Ga 0.97 1.60 -2.79; Ga -1.87 0.06 -2.79; N 2.64 1.78 -1.95; N -2.93 -1.24 -1.95; N 2.47 -1.27 -2.85; N -0.28 -2.77 -2.85; Ga 3.47 0.19 -2.19; Ga -2.05 -2.81 -2.19"}, "rearranged structure": {"energy_over_the_lowest_site_eV": -1.338, "nearest_neighbours_A": "1 N at 1.90, 1 N at 1.99, 1 N at 2.00", "height_over_the_clean_slab's_outermost_atom_A": -0.0, "most_displaced_atom_of_the_slab": "Ga, by 4.05 Å, with its neighbours 1 N at 2.01, 1 Ga at 2.75, 1 Ga at 3.36, 1 Ga at 3.38, 1 Nb at 3.57 Å", "adatom's_Bader_charge_e": 2.02, "adatom's_Hirshfeld_moment_muB": 0.78, "cell's_moment_muB": 1.0, "highest_filled_and_lowest_empty_level_at_the_sampled_k_points_from_the_vacuum_eV": {"r²SCAN+rVV10": [-4.95, -4.18]}, "atoms_around_the_adatom_A": "Nb 0.00 0.00 0.00; N -0.91 1.67 -0.17; N 1.69 0.49 -0.94; N -1.33 -1.15 -0.94; N 1.11 -2.05 0.12; Ga 2.56 -1.30 -0.85; Ga -0.31 -2.86 -0.85; Ga 1.26 1.02 -2.79; Ga -1.54 -0.50 -2.79; Ga 2.65 1.95 -0.22; Ga -3.08 -1.16 -0.22; Ga 0.06 3.22 -0.84; Ga -2.73 1.70 -0.84; Ga 1.38 -2.58 2.04; N 0.18 -0.34 -3.64; N 0.34 2.71 -2.74; N -2.46 1.19 -2.74; N 1.72 3.48 0.02; N -3.86 0.45 0.02"}}, "clean_surface": {"band_edges_on_a_Γ_centred_2x2_mesh_from_the_vacuum_eV": {"r²SCAN+rVV10": [-5.87, -3.9], "HSE06+D3(BJ)": [-6.27, -3.46]}, "the_same_at_the_k_points_of_the_adatom's_runs,_which_can_miss_the_edges": {"r²SCAN+rVV10": [-5.87, -3.91], "HSE06+D3(BJ)": [-6.27, -3.46]}}, "free_atom": {"moment_muB": {"r²SCAN+rVV10": 5.0, "rev-vdW-DF2": 5.0, "PBEsol": 5.0, "HSE06+D3(BJ)": 5.0}, "has_fractional_occupations_in": ["rev-vdW-DF2", "PBEsol"]}, "notes_on_the_results": {"doubts": ["The search met a structure in which the atom has gone beneath the surface, or displaced or reacted with its atoms, and which is 1.34 eV lower in r²SCAN+rVV10. So any barriers are those of a metastable adatom, and the barrier to that structure, which wasn't calculated, may be lower.", "In r²SCAN+rVV10, rev-vdW-DF2, PBEsol and HSE06+D3(BJ) the spin differs between a site and its saddle. The barrier assumes that it changes freely, and a crossing of the two states elsewhere on the path could lie higher."]}, "run_times": ["r²SCAN+rVV10 relaxation of a clean slab (96 atoms): 100 s on 16 vCPUs (AMD EPYC).", "search for sites and paths on the learned potential PET-MAD-S v1.6.0 (97 atoms): 635 s on 8 vCPUs (AMD EPYC).", "r²SCAN+rVV10 single points that steer the search in the DFT code, 9 runs (97 atoms): 137 to 653 s each on 16 vCPUs (AMD EPYC, Intel Xeon).", "search for sites and paths on the learned potential PET-OMat-S v1.0.0, corrected to the DFT points so far, 5 runs (97 atoms): 212 to 541 s each on 8 vCPUs (AMD EPYC, Intel Xeon).", "r²SCAN+rVV10 points that settle a minimum, and its search for lower states, in the DFT code, 3 runs (97 atoms): 285 to 803 s each on 16 vCPUs (AMD EPYC, Intel Xeon).", "r²SCAN+rVV10 points that settle a saddle, and its search for lower states, in the DFT code, 5 runs (97 atoms): 436 to 4,399 s each on 16 vCPUs (AMD EPYC, Intel Xeon).", "r²SCAN+rVV10 single point of a clean slab, with the search for lower states, in the DFT code (96 atoms): 75 s on 16 vCPUs (AMD EPYC).", "r²SCAN+rVV10 states of a free atom in the DFT code (1 atoms): 89 s on 8 vCPUs (AMD EPYC).", "r²SCAN+rVV10 single point of a clean slab, for its band edges, in the DFT code (96 atoms): 11 s on one H200.", "r²SCAN+rVV10 single points for the adatom's vibrations in the DFT code, 3 runs (97 atoms): 221 to 551 s each on 16 vCPUs (AMD EPYC, Intel Xeon).", "rev-vdW-DF2 relaxation of a clean slab, 2 runs (96 atoms): 28 to 140 s each on 16 vCPUs (AMD EPYC).", "rev-vdW-DF2 single point of a clean slab, with the search for lower states, in the DFT code (96 atoms): 91 s on 16 vCPUs (AMD EPYC).", "rev-vdW-DF2 states of a free atom in the DFT code (1 atoms): 48 s on 8 vCPUs (AMD EPYC).", "rev-vdW-DF2 points that settle a minimum, and its search for lower states, in the DFT code (97 atoms): 233 s on 16 vCPUs (Intel Xeon).", "rev-vdW-DF2 points that settle a saddle, and its search for lower states, in the DFT code, 2 runs (97 atoms): 304 to 848 s each on 16 vCPUs (AMD EPYC, Intel Xeon).", "PBEsol relaxation of a clean slab, 2 runs (96 atoms): 22 to 100 s each on 16 vCPUs (AMD EPYC).", "PBEsol single point of a clean slab, with the search for lower states, in the DFT code (96 atoms): 62 s on 16 vCPUs (AMD EPYC).", "PBEsol states of a free atom in the DFT code (1 atoms): 17 s on 8 vCPUs (AMD EPYC).", "PBEsol points that settle a minimum, and its search for lower states, in the DFT code (97 atoms): 383 s on 16 vCPUs (Intel Xeon).", "PBEsol points that settle a saddle, and its search for lower states, in the DFT code, 2 runs (97 atoms): 431 to 771 s each on 16 vCPUs (AMD EPYC, Intel Xeon).", "HSE06+D3(BJ) single point of a clean slab, with the search for lower states, in the DFT code (96 atoms): 38 s on one H200.", "HSE06+D3(BJ) states of a free atom in the DFT code (1 atoms): 251 s on 8 vCPUs (AMD EPYC).", "HSE06+D3(BJ) single point of a clean slab, for its band edges, in the DFT code (96 atoms): 11 s on one H200.", "HSE06+D3(BJ) single points, with the search for lower states, in the DFT code (97 atoms): 174 s on one H100."]}